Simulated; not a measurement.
{"formula": "Pb2(CO3)F2", "space_group": "Pbcn", "property": "orbital make-up of the electronic states", "method": {"name": "r²SCAN, with Löwdin's projections of the states", "program": "our DFT code", "known_error": "In our tests on 61 crystals, our DFT code and VASP agreed within 0.05 eV on a centre and 1 point on a share nine times in ten, but another choice of orbitals often changes a share by 10 to 60% of itself, and typically moves a centre by 0.1 eV, or by 0.3 for an early metal's d and 0.7 for a metal's p."}, "notes": ["Our DFT code projects the states on free atoms' orbitals, made orthogonal by Löwdin's method, and our own script averages over energy, so counts and shares are approximate.", "A shell's centre is the mean energy of the middle 80% of its filled states, over all its element's atoms, and its marks are the means around their 10% and 90% points. Its count includes its share of the bonds, so a formally empty shell has one too.", "What a shell has below the lowest energy that is counted, as in the 2s bands of N, O and F, is left out, so its count can be short.", "Energies are from the valence-band top, and states are counted down to −12 eV, or −17 for Pb 6s. A shell may have gaps between its marks, so its centre is a mean and needn't be a level. Weight in a distant band can pull a mark far out, and the centre too.", "The shares of the highest filled and the lowest empty state are means over any states that are degenerate with them. Those within 0.3 eV can differ, since a flatter band nearby can outweigh that state.", "The rest of the states lies in shells that aren't named, such as most elements' outer s, or in no orbital, as between the atoms.", "These states are calculated without spin–orbit coupling, which would split Pb 6p.", "The remaining notes are on the crystal's structure and ground state.", "The gap in r²SCAN is typically 20 to 30% too narrow, by our tests.", "With spin–orbit coupling a gap in r²SCAN is usually too narrow, so it needn't be nearer the real one than the gap without."], "values": {"filled_shells": {"Pb 6s": {"electrons_per_atom": 1.9, "centre_eV": -5.19, "lower_mark_eV": -7.9, "upper_mark_eV": -0.8}, "Pb 6p": {"electrons_per_atom": 0.8, "centre_eV": -3.95, "lower_mark_eV": -7.2, "upper_mark_eV": -1.5}, "C 2p": {"electrons_per_atom": 1.4, "centre_eV": -5.99, "lower_mark_eV": -7.1, "upper_mark_eV": -4.9}, "O 2p": {"electrons_per_atom": 4.7, "centre_eV": -3.25, "lower_mark_eV": -7.3, "upper_mark_eV": -0.6}, "F 2p": {"electrons_per_atom": 5.6, "centre_eV": -3.47, "lower_mark_eV": -5.3, "upper_mark_eV": -2.0}}, "shares_within_0.3_eV_of_the_valence_band_top_percent": {"O 2p": 76, "Pb 6s": 14, "F 2p": 6, "Pb 6p": 2, "the rest": 1}, "shares_within_0.3_eV_of_the_conduction_band_bottom_percent": {"Pb 6p": 76, "F 2p": 4, "O 2p": 3, "C 2p": 3, "Pb 6s": 1, "the rest": 12}, "shares_of_the_highest_filled_state_percent": {"O 2p": 76, "Pb 6s": 16, "F 2p": 6, "Pb 6p": 1, "the rest": 1}, "shares_of_the_lowest_empty_state_percent": {"Pb 6p": 79, "F 2p": 3, "O 2p": 3, "C 2p": 1, "Pb 6s": 1, "the rest": 13}}, "structure": {"cell": {"a": 8.074, "b": 8.341, "c": 6.83}, "sites": [["Pb", "8d", 0.1841, 0.1581, 0.0522], ["C", "4c", 0, 0.5188, 0.25], ["O", "4c", 0, 0.6731, 0.25], ["O", "8d", 0.1302, 0.4417, 0.1943], ["F", "8d", 0.1124, 0.1123, 0.3988]], "relaxed_in": "r²SCAN", "starting_structure": "a calculated one from the Materials Project"}, "ground_state": {"method": "r²SCAN", "program": "our DFT code", "energy_above_hull_meV_per_atom": 0, "magnetic_order": "none"}, "run_times": {"this_property": ["Our DFT code, r²SCAN single point with density of states (32 atoms, 36 k-points, 392-point k-mesh for the density of states): 49 s on 16 vCPUs (AMD EPYC)."]}}